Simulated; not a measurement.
{"formula": "ScMg5Au6", "space_group": "Immm", "property": "electric field gradients and quadrupole couplings", "method": {"name": "r²SCAN", "program": "dft", "known_error": "In our tests on 74 crystals, 83 quadrupole couplings of various elements lay typically 10% from the measured ones, and within 25% four times in five, though small ones can be far off."}, "notes": ["Spin–orbit coupling is left out, which can move the gradients at and beside Au. In our tests it moved some heavy elements' by next to nothing, and Bi's in Bi₂Se₃ by over half."], "caution": "Some of these results are doubtful; see the notes after them.", "values": {"sites": null}, "structure": {"cell": {"a": 4.665, "b": 6.586, "c": 13.963}, "sites": [["Sc", "2a", 0, 0, 0], ["Mg", "2d", 0.5, 0, 0.5], ["Mg", "4i", 0, 0, 0.3336], ["Mg", "4j", 0.5, 0, 0.1668], ["Au", "4h", 0, 0.2508, 0.5], ["Au", "8l", 0, 0.2511, 0.1668]], "relaxed_in": "r²SCAN", "starting_structure": "a calculated one from the Alexandria database"}, "ground_state": {"method": "r²SCAN", "program": "dft", "energy_above_hull_meV_per_atom": 13, "magnetic_order": "none"}, "notes_on_the_results": {"notes": ["The gradients are for atoms at rest. Vzz is the tensor's principal value of largest size, in 10²¹ V/m², and η its asymmetry. C_Q is the size of eQVzz/h, for ¹⁹⁷Au, which has spin 3/2 and Q = +547 mb (Stone, IAEA, INDC(NDS)-0833, 2021). A site's number counts its element's sites in the structure's order. None is given as a value, since a gradient at Au didn't settle.", "The gradient at Au1 didn't settle, since its Vzz of about −0.35 changes by 1.02 on a coarser mesh of k-points.", "At Au2, Vzz = +2.27 at 36° to its shortest bond (to Mg) and η = 0.47, so ¹⁹⁷Au has C_Q = 30.0 MHz and its NQR line at 15.5 MHz.", "By Löwdin's projections, Au2's d orbitals hold 9.80 electrons, and dxy + dx²−y² − (dxz + dyz)/2 − dz² is +0.02, with z along the axis of Vzz. These counts move charge from anions to cations, so they compare only between sites with like neighbours, and to about 0.03 electron. A positive imbalance makes Vzz more positive, but uneven p orbitals, which aren't counted, often outweigh it.", "Vzz at other sites: Sc +0.55, Mg1 −0.50, Mg2 +0.11, Mg3 +0.22 (with η = 0.96, so of unsure sign).", "At another element's site that isn't called unsure, a coarser mesh of k-points may change the gradient by up to a quarter, or by 0.04 × 10²¹ V/m² where it is small."]}, "run_times": {"this_property": ["r²SCAN single point with electric field gradients, 2 runs (12 atoms, 800 eV cutoff): 25 s (432 k-points) and 44 s (960 k-points) on 16 vCPUs (AMD EPYC).", "r²SCAN single point (12 atoms, 432 k-points): 9 s on 16 vCPUs (AMD EPYC).", "Together these used 21 vCPU-minutes."]}}